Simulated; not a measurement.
{"formula": "K2TlUCl6", "space_group": "C2/m", "property": "band gap", "method": {"name": "HSE06, without phonons or spin–orbit coupling", "program": "dft", "known_error": "We have no test on such magnets, and in our tests on four magnetic dioxides of actinides HSE06 missed the measured gap by 0.3 eV on average."}, "notes": ["Spin–orbit coupling, which is left out, may narrow this gap.", "In our tests on 202 insulators with thallium, it took 0.15 eV off the gap in the median, and up to 1.0.", "Coordinates of k are in the reciprocal axes of the conventional cell.", "The remaining notes are on the crystal's structure and ground state.", "The ground state's moments on uranium are the spins alone, without the orbital moments that spin–orbit coupling brings. The real moments on uranium, and their order, may be quite different, or they may vanish.", "r²SCAN+U can choose the wrong magnetic order, or give one to a crystal that really has none."], "caution": "The crystal's structure or ground state is in some doubt; see the notes after the results.", "structure": {"cell": {"a": 13.419, "b": 7.933, "c": 7.913, "beta": 124.02}, "sites": [["K", "4i", 0.2486, 0, 0.7114], ["Tl", "2a", 0, 0, 0], ["U", "2d", 0, 0.5, 0.5], ["Cl", "4i", 0.2765, 0, 0.1314], ["Cl", "8j", 0.0816, 0.2587, 0.3523]], "relaxed_in": "r²SCAN+U (U = 1 eV on uranium)", "starting_structure": "a calculated one from the Alexandria database"}, "values": {"band_gap_eV": 2.93, "gap_type": "direct", "valence_top_at": "zone-boundary point k = (0.5, 0.5, 0)", "conduction_bottom_at": "zone-boundary point k = (0.5, 0.5, 0)", "least_direct_gap_eV": 2.93, "band_gap_with_spin_orbit_eV": null, "sizes_of_the_largest_moments_within_atomic_spheres_μB": {"U": 2.72}}, "ground_state": {"method": "r²SCAN+U", "program": "dft", "energy_above_hull_meV_per_atom": 63, "band_gap_eV": 2.27, "band_gap_with_spin_orbit_eV": 1.66, "magnetic_order": "ferromagnetic", "kind_of_order_is_decided_in_this_method": false}, "notes_on_the_results": {"notes": ["Both edges belong to the majority spin.", "HSE06 with spin–orbit coupling isn't set up here for magnets. The change that the coupling makes in r²SCAN+U would leave a gap of 2.31 eV, but what it does to this partly filled shell there needn't hold in HSE06.", "The remaining notes are on the crystal's structure and ground state.", "The magnetic order is undecided, since the lowest states are too close to rank with confidence. The spins lie 7.8 Å or more apart and hardly couple, so they would be paramagnetic at all but the lowest temperatures.", "The gap depends on the order: in r²SCAN+U and on the same k-points, another state, with opposed spins and no net moment, has a gap that is 0.12 eV wider."]}, "run_times": {"this_property": ["HSE06 single point with band energies, 2 runs (10 atoms, 3×3×3 k-mesh, bands at 7 k-points, spin-polarised): 3.1 to 6.6 min each on 16 vCPUs (Intel Xeon).", "PBEsol+U single point, 2 runs (10 atoms, 2×2×2 k-mesh, spin-polarised): 12 to 37 s each on 4 vCPUs (Intel Xeon).", "PBEsol+U search for the lowest filling of the orbitals (10 atoms, 2×2×2 k-mesh, spin-polarised, light settings): 23 s on 4 vCPUs (Intel Xeon).", "Together these used 2.7 vCPU-hours."]}}